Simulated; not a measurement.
{"formula": "MgMnSb", "space_group": "Pnma", "property": "Mössbauer parameters", "of": {"nucleus": "121Sb"}, "method": {"name": "r²SCAN", "program": "dft", "known_error": "In our tests its isomer shifts missed 16 measured ones by 0.5 mm/s on average, and its quadrupole couplings missed 83 measured ones of various elements, three of them Sb's, by 10% in the median."}, "notes": ["The parameters are for atoms at rest. Velocities are for the γ ray of 37.13 keV. The coupling is eQVzz, for the ground level's tabulated quadrupole moment Q of −543 mb (Stone, IAEA, INDC(NDS)-0833, 2021).", "The hyperfine field rests on the calculated magnetic order, leaves out its orbital and dipolar parts, and isn't given as a value. At Sb in Pd₂MnSb it was 15% too large (Phys. Rev. C 13, OSTI 7362589).", "The isomer shift is against InSb, from the density at the nucleus by a straight line that is fitted to the measured shifts of 16 sites. In our tests that line put InSb itself at +0.47 mm/s, and not at zero. How well it ranks similar crystals hasn't been tested.", "Spin–orbit coupling is left out, which can move the gradients at and beside Sb. In our tests it moved some heavy elements' by next to nothing, and Bi's in Bi₂Se₃ by over half.", "The gradients are those of the magnetic state, whose order, uneven filling of the orbitals or slight distortion can give a site a gradient or an asymmetry that the structure's symmetry forbids.", "The remaining notes are on the crystal's structure and ground state.", "r²SCAN can give a metal moments that are too large, or that the real one lacks, and can choose the wrong order.", "r²SCAN's large moments on Mn made several metals' volumes over 5% too large in our tests."], "structure": {"cell": {"a": 7.547, "b": 4.299, "c": 7.773}, "sites": [["Mg", "4c", 0.0234, 0.25, 0.1938], ["Mn", "4c", 0.1118, 0.25, 0.5583], ["Sb", "4c", 0.2421, 0.25, 0.8878]], "relaxed_in": "r²SCAN", "starting_structure": "a guess, made by putting other elements into a known structure and scaling its cell"}, "values": {"sites": {"Sb": {"isomer_shift_mm_per_s": 1.85, "quadrupole_coupling_mm_per_s": -2.99, "Vzz_1e21_V_per_m2": 6.82, "asymmetry": 0.37, "Vzz_axis": "along a (towards a neighbouring Mn)", "contact_hyperfine_field_T": null}}}, "ground_state": {"method": "r²SCAN", "program": "dft", "energy_above_hull_meV_per_atom": 62, "magnetic_order": "antiferromagnetic"}, "notes_on_the_results": {"notes": ["At Sb the calculation gives a contact hyperfine field of size 1.8 T.", "By Löwdin's projections, Sb's valence shell holds 1.73 s and 4.62 p electrons, of which the p orbital along the axis of Vzz holds 1.50 electrons, and the two across it 1.56 each on average. These counts move charge from anions to cations, so they compare only between sites with like neighbours, and to about 0.03 electron. In our tests an imbalance of under 0.2 electron followed the gradient poorly. In a few test crystals an s electron was worth about −19 mm/s of shift, and a p electron +1."]}, "run_times": {"this_property": ["r²SCAN single point with electric field gradients, 2 runs (12 atoms, spin-polarised): 48 s (350 k-points) and 70 s (720 k-points) on 16 vCPUs (AMD EPYC).", "r²SCAN single point (12 atoms, 350 k-points, spin-polarised): 52 s on 16 vCPUs (AMD EPYC).", "Together these used 45 vCPU-minutes."]}}